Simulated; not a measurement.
{"formula": "Ba3Al10GeO20", "space_group": "C2/m", "property": "surface energy and band edges", "of": {"face": "(0 1 0)", "termination": "2 O, with 2 Al at 0.36 Å beneath it as cut"}, "method": {"name": "r²SCAN on a slab, with HSE06 for the band edges that are marked so", "program": "dft", "known_error": "In our tests on ten faces, ionisation energies were on average 0.4 eV off in HSE06 and 0.8 in r²SCAN, and up to 1.1 and 1.7 too low (MgO), and seven faces' affinities 0.3 and 0.4 eV off on average, and up to 0.9 and 1.2; the surface energy is untested."}, "notes": ["The cut parts groups that share a corner in the crystal, and leaves the bridging O on only one of them. Such a face may bond again in a way that wasn't found, and lie much lower.", "The band edges are the crystal's own, and leave out the face's states in the gap.", "The cut parts a slightly buckled plane of atoms, and a face that ends in the whole plane can have very different values.", "The cut breaks 10.9 Al–O (1.75 to 1.80 Å) bonds per nm², for the two new faces together.", "The slab is bare and stoichiometric. A learned potential (PET-OMat) chose its cut and starting positions, from which r²SCAN relaxed it, with its middle held. A reconstruction may have been missed.", "The remaining notes are on the crystal's structure and ground state.", "The gap in r²SCAN is typically 20 to 30% too narrow, by our tests."], "caution": "Some of these results are doubtful; see the notes after them.", "structure": {"cell": {"a": 15.6, "b": 11.344, "c": 4.956, "beta": 107.66}, "sites": [["Ba", "2a", 0, 0, 0], ["Ba", "4i", 0.2785, 0, 0.2527], ["Al", "4h", 0, 0.366, 0.5], ["Al", "8j", 0.1359, 0.2888, 0.1656], ["Al", "8j", 0.1466, 0.14, 0.6609], ["Ge", "2b", 0, 0.5, 0], ["O", "4i", 0.1056, 0, 0.5364], ["O", "4i", 0.4376, 0, 0.6157], ["O", "8j", 0.0693, 0.3809, 0.8922], ["O", "8j", 0.0855, 0.2569, 0.4387], ["O", "8j", 0.138, 0.1526, 0.0039], ["O", "8j", 0.2392, 0.3572, 0.3091]], "relaxed_in": "r²SCAN", "starting_structure": "a guess, made by putting other elements into another crystal's structure, and relaxing or resizing it with learned potentials", "slab": {"atoms": 102, "thickness_A": 17.0, "surface_cell": {"a": 4.96, "b": 14.87, "gamma": 90.9}}}, "values": {"surface_energy_J_per_m2": 2.29, "ionisation_energy_eV": 7.37, "electron_affinity_eV": 2.13, "ionisation_energy_hse06_eV": 8.14, "electron_affinity_hse06_eV": 1.87, "gap_at_face_eV": 3.79, "filled_surface_states_above_valence_top_eV": 0.57, "empty_surface_states_below_conduction_bottom_eV": 0.87, "tensile_surface_stress_averaged_over_directions_N_per_m": -0.9, "outer_atoms_move_out_from_slab_middle_A": {"O": -0.01}}, "ground_state": {"method": "r²SCAN", "program": "dft", "energy_above_hull_meV_per_atom": 0, "magnetic_order": "none"}, "notes_on_the_results": {"notes": ["Another cut of this face, which the learned potential puts about as low or lower, wasn't calculated to the end or failed a check."]}, "run_times": {"this_property": ["The learned potential PET-OMat, first guess at the structure, which DFT may not use (34 atoms): 14 s on 4 vCPUs (AMD EPYC).", "The learned potential PET-OMat, screening and relaxations of candidate slabs, 5 runs: from 96 s (at most 128 atoms, 1 face) to 13 min (at most 128 atoms, 13 faces) on 16 vCPUs (AMD EPYC), summing to 26 min.", "r²SCAN single point, 24 runs: from 8 s (34 atoms, 45 k-points) to 6.1 min (170 atoms, 36 k-points, cell with vacuum) on 16 vCPUs (AMD EPYC), summing to 37 min.", "r²SCAN relaxation in a fixed cell, 4 runs (8 k-points, cell with vacuum): from 34 s (68 atoms, 6 steps) to 61 s (68 atoms, 8 steps) on 16 vCPUs (AMD EPYC), summing to 3.5 min.", "r²SCAN single point with band energies, 2 runs (102 atoms, 10 k-points, cell with vacuum): 75 s (bands at 18 k-points) and 97 s (bands at 22 k-points) on 16 vCPUs (AMD EPYC).", "r²SCAN single point with band energies (34 atoms, 18 k-points, bands at 1 k-point): 13 s on 4 vCPUs (AMD EPYC).", "HSE06 single point with band energies (34 atoms, 18 k-points, bands at 1 k-point): 19 s on 16 vCPUs (AMD EPYC).", "HSE06 single point, 2 runs (68 atoms, cell with vacuum): 43 s (3 k-points) and 84 s (6 k-points) on 16 vCPUs (AMD EPYC).", "Together these used 19 vCPU-hours.", "These runs were for 7 cuts of its faces together."]}}